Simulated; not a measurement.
{"formula": "Ag2PdBr8", "space_group": "C2/m", "property": "vacancy", "of": {"defect": "Pd vacancy", "charge": 0}, "method": {"name": "r²SCAN+rVV10 supercell, relaxed in a fixed cell", "program": "dft", "known_error": "In 25 pure metals the vacancy's energy was 0.3 eV from the measured one on average and up to 1.1 eV off, and five vacancies other than O's in compounds with a gap were 0.2 to 1.1 eV too low; no alloy or metallic compound was checked, and of magnetic compounds only two oxides, whose O vacancies were 0.3 and 0.9 eV too high."}, "notes": ["Only the neutral defect was calculated, though in a crystal with a gap a charged one may cost less."], "caution": "The crystal's structure or ground state is in some doubt; see the notes after the results.", "values": {"formation_energy_with_its_atom_put_in_its_element_eV": null, "element_as": null, "change_of_net_moment_muB": null}, "structure": {"cell": {"a": 10.761, "b": 10.017, "c": 6.828, "beta": 113.5}, "sites": [["Ag", "4i", 0.1464, 0, 0.5675], ["Pd", "2a", 0, 0, 0], ["Br", "4i", 0.2404, 0, 0.2729], ["Br", "4i", 0.4086, 0, 0.8245], ["Br", "8j", 0.0653, 0.1764, 0.8028]], "relaxed_in": "r²SCAN+rVV10", "starting_structure": "a calculated one from the Alexandria database"}, "ground_state": {"method": "r²SCAN+rVV10", "program": "dft", "energy_above_hull_meV_per_atom": 82, "magnetic_order": "none"}, "notes_on_the_results": {"notes": ["Its energy isn't settled. Of the 53 atoms over 5.2 Å away, it moves 46 by more than the 0.5 Å that is allowed. The largest such move is Ag's 3.04 Å, so the supercell may be too small for it, or the crystal unstable. The crystal itself has a lower form, into which the defect lets it relax. With the atom put back, the supercell of 66 atoms relaxes to 24 meV per atom under the crystal, or 1.58 eV in all. There Ag has moved furthest, by 4.26 Å, and to within 0.1 Å the space group is P1. In a supercell of 66 atoms that repeats every 10.8 Å, the calculation gave 2.28 eV for the vacancy, against fcc Pd (space group Fm-3m, ferromagnetic in r²SCAN+rVV10, unlike the real metal; the moments lower that metal by about 10 meV per Pd atom). The vacancy is set against the supercell relaxed without it, which lies 1.58 eV under the undistorted crystal. A lone vacancy's energy in this crystal may be very different, so nothing here counts as a value. A learned potential (PET-OMat) finds the crystal itself ready to distort, as DFT does, so DFT started from the undistorted crystal. There was no general search for other minima, and one may be lower. Four further starting structures for DFT had a new bond between two of the vacancy's anions. One of those gave the lowest form. Its lead over the other forms may include the crystal's own gain.", "The remaining notes are on the crystal's structure and ground state.", "The crystal's relaxation moved far from the starting structure.", "In our tests on compounds of Rh, Ir, Pd, Pt or Au with oxygen or a halogen, so narrow a gap in r²SCAN+rVV10 was typically 45 to 65% narrower than HSE06's, which may itself be too wide."]}, "run_times": {"this_property": ["The learned potential PET-OMat, relaxations of a supercell with a vacancy (65 atoms, 1 defect position): 82 s on 16 vCPUs (AMD EPYC).", "r²SCAN+rVV10 relaxation in a fixed cell, 8 runs (6 k-points): from 80 s (65 atoms, 12 steps) to 7.3 min (65 atoms, 35 steps) on 16 vCPUs (Intel Xeon), summing to 31 min.", "r²SCAN+rVV10 single point, 15 runs: from 14 s (11 atoms, 120 k-points) to 3.4 min (65 atoms, 6 k-points, spin-polarised) on 16 vCPUs (Intel Xeon), summing to 27 min.", "r²SCAN+rVV10 single point (11 atoms, 36 k-points): 12 s on 4 vCPUs (Intel Xeon).", "Together these used 16 vCPU-hours.", "Its runs, timed or not, include those on the perfect crystal, but not any shared ones behind its element's energy."]}}